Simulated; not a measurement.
{"material": "amorphous C₅₃H₄₇ at 2.086 g/cm³", "family": "covalent amorphous films", "design": {"base": "C", "second": "H", "second_percent": 47, "third": null, "third_percent": 0, "fourth": null, "fourth_percent": 0, "packing": 90}, "nominal_atomic_percent": {"C": 53.0, "H": 47.0}, "method": "Learned potentials (NEPs) cooled 6 melts of about 149 atoms (starting temperature 4000 K) at 8.8 K/ps, at the design's density. Of several coolings of each, the amorphous one of lowest energy was annealed by the learned potential PET-MAD. The amorphous ones were 5 from NEP89. r²SCAN+rVV10 then relaxed each glass's atoms at 0 K. Springs hindered gas molecules from forming while it was hot, and where there is Si they also hinder any O from bonding to C or H. The density is an input. So fast a quench leaves far more dangling bonds than a real film has, and the composition may really crystallise or unmix. VASP then calculated the cells in r²SCAN+rVV10 at one k-point, without spin. A cell counts as relaxed if no force is over 0.15 eV/Å. A learned potential proposes how the ions follow a strain or a field, and directions in which it slides are pinned. That can leave one cell's modulus a fifth too high. The moduli are Voigt's averages, an upper bound. Neighbours are counted within 0.4 Å of the sum of their covalent radii but not across four-membered rings, and their means are over the atoms other than hydrogen. The mean bond length averages each kind of bond's median, and leaves out bonds to hydrogen. The formation energy is from the elements' crystals and molecules, whose runs had their own cutoff and k-meshes, with no correction. The electrons' responses are plain r²SCAN's. The spectrum is of independent electrons on a finer mesh, with the empty bands raised by HSE06's shift. The index is at 633 nm, from ε∞ in a finite field, with that spectrum's dispersion. A defect's absorption can pull a cell's index below √ε∞.", "check_against_measurements": {"summary": "Against measurements on deposited films, at their measured densities, this method's mean error, and its root-mean-square error in a change, were: Young's modulus 15% high and 31% (9 cases, and 4 with no value); index 31% high and 76% (10 cases, and 7 with no value); dielectric constant κ 4% low and 23% (13 cases, and 1 with no value). Over amorphous materials of all sorts, they were 1% high and 2% for 50 bond lengths, and 1% high and 13% for 53 coordination numbers. The index did no better than predicting no change. No formation energy or thermal conductivity was compared.", "properties": {"Young's modulus": {"bar": "missed, with an error in a change of 31%, against a bar of 22% and 143% for predicting no change", "least_change_taken_as_resolved": "37%"}, "dielectric constant κ": {"bar": "missed, with an error in a change of 23%, against a bar of 15% and 40% for predicting no change", "least_change_taken_as_resolved": "27%"}, "mean bond length": {"bar": "missed, with an error in a change of 2.7% among films, against a bar of 2% and 22% for predicting no change", "least_change_taken_as_resolved": "4%"}, "mean coordination number": {"bar": "missed, with an error in a change of 13% (15% among films), against a bar of 10% and 69% for predicting no change", "least_change_taken_as_resolved": "17%"}}, "failed": {"refractive index": "an error in a change of 76%, against a bar of 3.5% and 18% for predicting no change"}}, "caution": "Some of these results are doubtful; see the notes after them.", "density_g_per_cm3": {"mean": 2.086, "standard_error": 0.0, "cells": 5}, "youngs_modulus_gpa": {"mean": 223.401, "standard_error": 2.69, "cells": 5}, "mean_coordination": {"mean": 3.671, "standard_error": 0.018, "cells": 5}, "mean_bond_length_angstrom": {"mean": 1.501, "standard_error": 0.003, "cells": 5}, "formation_energy_ev_per_atom": {"mean": 0.133, "standard_error": 0.009, "cells": 5}, "pressure_gpa": {"mean": 16.45, "standard_error": 0.559, "cells": 5}, "reuss_lower_bound_on_youngs_modulus_gpa": 202.524, "neighbours": {"C": {"C": {"number": 2.785, "median_distance_angstrom": 1.501}, "H": {"number": 0.886, "median_distance_angstrom": 1.084}}, "H": {"C": {"number": 1.0, "median_distance_angstrom": 1.084}}}, "notes_on_the_results": {"remarks": ["1 of the 6 melts ended with crystallites or stacked layers, and is left out.", "Cell 1 gave no response to a field. Its gap in r²SCAN is under 0.25 eV, which is too narrow for a finite field.", "Cell 2 gave no response to a field. Its gap in r²SCAN is under 0.25 eV, which is too narrow for a finite field.", "Cell 3 gave no response to a field. Its gap in r²SCAN is under 0.25 eV, which is too narrow for a finite field.", "Cell 4 gave no response to a field. Its ε∞ was very uneven or far too large, as a level in the gap can make it, and is left out.", "HSE06's highest filled and lowest empty levels at Γ, which may be a defect's, lie 0.50, 0.48, 0.59, 1.04 eV apart in the cells. It puts the six levels on each side of the gap 0.75 eV further apart, on average, than r²SCAN does."]}, "run_times": ["melt and quenches on learned NEPs in LAMMPS, and an anneal on PET-MAD-S 1.6, 6 runs (149 atoms): 14,319 to 14,519 s each on 4 vCPUs (AMD EPYC).", "r²SCAN+rVV10 relaxation in VASP, 5 runs (149 atoms): 375 to 1,608 s each on 16 vCPUs (AMD EPYC).", "r²SCAN response to a field in VASP, with no result, 3 runs: 48 to 100 s each on 16 vCPUs (AMD EPYC).", "r²SCAN+rVV10 elastic constants in VASP, 5 runs (149 atoms): 660 to 1,275 s each on 16 vCPUs (AMD EPYC, Intel Xeon).", "HSE06 levels in VASP, 4 runs (149 atoms): 87 to 501 s each on 16 vCPUs (AMD EPYC, Intel Xeon).", "r²SCAN optical spectrum in VASP, 4 runs (149 atoms): 409 to 1,184 s each on 16 vCPUs (AMD EPYC, Intel Xeon).", "r²SCAN response to a field in VASP (149 atoms): 878 s on 16 vCPUs (AMD EPYC).", "r²SCAN+rVV10 force constants in VASP (149 atoms): 591 s on 16 vCPUs (AMD EPYC)."]}